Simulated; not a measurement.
{"formula": "LaY5Ag6", "space_group": "Cmmm", "property": "plasma frequency and Fermi velocity", "method": {"name": "r²SCAN", "program": "The DFT code and BoltzTraP2 26.3.1", "known_error": "In our tests on 28 metals, its plasma frequencies missed the measured ones by 13% in the median and were mostly too high, most of all in the magnets Fe and FeSn, at 1.7 and 2.6 times the measured."}, "notes": ["BoltzTraP2 interpolated the bands from 847 irreducible k-points. The sums over the Fermi surface are at 300 K, without spin–orbit coupling. The plasma frequency is Drude's, unscreened. All electrons are taken to have one mean free path λ, which isn't calculated. Correlations that make electrons heavier are left out."], "values": {"plasma_frequency_eV": 4.12, "rms_fermi_velocity_1e5_m_per_s": 5.24, "resistivity_times_mean_free_path_1e-16_ohm_m2": 15.8, "lowest_plasma_frequency_eV": 4.0, "highest_plasma_frequency_eV": 4.23, "resistivity_times_mean_free_path_along_best_axis_1e-16_ohm_m2": 14.9, "resistivity_times_mean_free_path_along_worst_axis_1e-16_ohm_m2": 17.6}, "structure": {"cell": {"a": 5.171, "b": 15.537, "c": 7.315}, "sites": [["La", "2a", 0, 0, 0], ["Y", "2d", 0, 0, 0.5], ["Y", "4i", 0, 0.3318, 0], ["Y", "4j", 0, 0.3347, 0.5], ["Ag", "4l", 0, 0.5, 0.2632], ["Ag", "8n", 0, 0.1717, 0.2572]], "relaxed_in": "r²SCAN", "starting_structure": "a calculated one from the Alexandria database"}, "ground_state": {"method": "r²SCAN", "program": "dft", "energy_above_hull_meV_per_atom": 9, "magnetic_order": "none"}, "notes_on_the_results": {"notes": ["The plasma frequency is 4.23 eV along b, 4.14 along a and 4.00 along c, with a root mean square of 4.12. On their own k-mesh, these sums have 0.58 states per eV and atom at the Fermi level.", "The resistivity times λ is 14.9 × 10⁻¹⁶ Ω m² along b, 15.1 along a and 17.6 along c, with a harmonic mean of 15.8."]}, "run_times": {"this_property": ["r²SCAN single point with band energies, 7 runs (12 atoms, 144 k-points): from 11 s (bands at 60 k-points) to 33 s (bands at 847 k-points) on 16 vCPUs (AMD EPYC), summing to 2.6 min.", "BoltzTraP2, band interpolation and Boltzmann transport, 4 runs (12 atoms, 11 bands): from 3 s (60 irreducible k-points) to 9 s (847 irreducible k-points) on 4 vCPUs (AMD EPYC), summing to 21 s.", "Together these used 44 vCPU-minutes."]}}